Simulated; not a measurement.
{"material": "amorphous Ta₈₀Sr₂₀ oxide", "family": "amorphous high-κ oxides", "design": {"base": "Ta", "second": "Sr", "second_percent": 20, "third": null, "third_percent": 0, "fourth": null, "fourth_percent": 0, "nitrogen": 0}, "nominal_atomic_percent": {"O": 68.75, "Sr": 6.25, "Ta": 25.0}, "method": "One cell of this glass, which learned potentials quenched from the melt and DFT then relaxed. One cell's values scatter about the glass's. Springs kept the hot anions from pairing. So fast a quench leaves more disorder than a real glass has, and the composition may really crystallise or unmix. VASP then calculated the cells in r²SCAN+rVV10 at one k-point, without spin. A cell counts as relaxed if no force is over 0.15 eV/Å. A learned potential proposes how the ions follow a strain or a field, and directions in which it slides are pinned. That can leave one cell's modulus a fifth too high. The moduli are Voigt's averages, an upper bound. Neighbours are counted within 1.32 times the cation's usual distance to its three nearest anions, and their means are over the cations. The mean bond length averages each kind of bond's median. The formation energy is from the elements' crystals and molecules, whose runs had their own cutoff and k-meshes, with no correction. The electrons' responses are plain r²SCAN's. The spectrum is of independent electrons on a finer mesh, with the empty bands raised by HSE06's shift. Tauc's line is fitted where α is 30,000 to 200,000 per cm, and no gap is given where it ends well below the cells' lowest transitions. The index is at 633 nm, from ε∞ in a finite field, with that spectrum's dispersion.", "check_against_measurements": {"summary": "Against measurements on dense films and bulk glasses of oxides and oxynitrides, this method's mean error, and its root-mean-square error in a change, were: density 1% low and 5% (45 cases); Young's modulus 18% low and 21% (29 cases); index 1% high and 3% (34 cases); dielectric constant κ 3% low and 37% (76 cases); Tauc gap 13% low and 23% (31 cases, and 1 with no value). Over amorphous materials of all sorts, they were 1% high and 2% for 50 bond lengths, and 1% high and 13% for 53 coordination numbers. No formation energy or thermal conductivity was compared.", "properties": {"density": {"bar": "met", "least_change_taken_as_resolved": "12%"}, "Young's modulus": {"bar": "missed, with an error in a change of 21% (23% among films), against a bar of 11% and 64% for predicting no change", "least_change_taken_as_resolved": "26%"}, "refractive index": {"bar": "missed, with an error in a change of 4.1% among films, against a bar of 3.5% and 19% for predicting no change", "least_change_taken_as_resolved": "7%"}, "dielectric constant κ": {"bar": "missed, with an error in a change of 37% (45% among films), against a bar of 15% and 90% for predicting no change", "least_change_taken_as_resolved": "57%"}, "Tauc gap": {"bar": "missed, with an error in a change of 23%, against a bar of 9% and 39% for predicting no change", "least_change_taken_as_resolved": "26%"}, "mean bond length": {"bar": "missed, with an error in a change of 2.7% among films, against a bar of 2% and 22% for predicting no change", "least_change_taken_as_resolved": "4%"}, "mean coordination number": {"bar": "missed, with an error in a change of 13% (15% among films), against a bar of 10% and 69% for predicting no change", "least_change_taken_as_resolved": "17%"}}}, "atoms_in_the_cell": {"O": 66, "Sr": 6, "Ta": 24}, "density_g_per_cm3": 7.16, "youngs_modulus_gpa": 83.359, "mean_coordination": 6.133, "mean_bond_length_angstrom": 2.135, "formation_energy_ev_per_atom": -3.102, "static_dielectric_constant": 15.213, "refractive_index": 2.02, "tauc_gap_ev": 4.721, "bulk_modulus_gpa": 74.505, "shear_modulus_gpa": 31.731, "electronic_dielectric_constant": 3.928, "hse06_gap_between_levels_at_gamma_ev": 4.305, "failures": [], "structure_from_the_learned_potential": {"cubic_cell_side_angstrom": 11.25, "positions_angstrom": {"O": [[9.856, 8.066, 9.035], [7.409, 7.701, 5.273], [9.346, 2.715, 5.217], [10.061, 5.81, 10.26], [0.575, 9.114, 2.302], [8.498, 4.588, 8.551], [5.891, 3.793, 6.661], [10.491, 3.221, 10.737], [10.642, 3.226, 7.531], [6.11, 7.37, 2.12], [11.037, 9.68, 11.178], [9.924, 2.983, 2.902], [3.067, 5.5, 5.101], [3.984, 6.085, 2.394], [10.825, 5.218, 1.8], [8.319, 10.252, 10.868], [0.792, 3.51, 4.635], [5.617, 5.291, 0.082], [4.078, 3.236, 4.686], [9.44, 8.019, 1.345], [5.862, 1.018, 6.127], [5.116, 6.556, 6.531], [1.61, 0.297, 0.628], [3.216, 7.988, 4.527], [3.771, 9.954, 9.108], [10.935, 6.868, 6.186], [3.783, 10.825, 5.557], [10.408, 0.901, 0.469], [7.621, 10.654, 4.64], [3.918, 1.967, 7.366], [8.617, 4.996, 5.651], [0.821, 6.963, 0.721], [9.454, 5.995, 3.655], [5.79, 3.389, 9.301], [7.148, 2.922, 3.981], [4.908, 0.91, 3.73], [3.39, 8.819, 1.728], [0.018, 10.34, 8.142], [6.895, 1.271, 1.513], [1.422, 8.717, 6.364], [0.936, 6.658, 3.747], [0.589, 0.993, 2.948], [6.611, 8.785, 8.619], [3.926, 6.85, 9.842], [1.397, 5.096, 9.831], [1.379, 1.704, 9.351], [1.882, 6.075, 7.112], [3.678, 4.789, 8.424], [5.891, 5.392, 4.076], [9.879, 8.351, 3.976], [10.522, 0.312, 5.208], [1.931, 1.502, 5.685], [5.708, 9.287, 6.414], [7.941, 7.362, 10.594], [4.973, 3.583, 2.051], [7.876, 2.101, 7.724], [1.292, 7.93, 8.932], [6.049, 0.652, 9.075], [9.625, 9.102, 6.288], [1.479, 3.422, 0.68], [8.432, 6.997, 7.305], [6.516, 6.21, 8.65], [5.43, 9.458, 3.562], [9.609, 10.66, 2.734], [7.604, 4.692, 2.199], [5.538, 9.894, 0.042]], "Sr": [[1.719, 3.414, 7.456], [2.205, 11.032, 7.636], [8.302, 1.556, 10.713], [7.158, 9.773, 1.821], [2.237, 9.117, 11.0], [2.305, 4.373, 2.91]], "Ta": [[3.751, 1.52, 5.486], [2.352, 6.36, 8.904], [4.863, 4.916, 5.483], [5.654, 10.549, 5.093], [11.011, 2.07, 4.293], [1.796, 7.04, 5.385], [4.292, 7.951, 2.939], [5.546, 10.094, 9.521], [5.934, 2.153, 7.788], [5.851, 5.501, 1.962], [11.113, 8.681, 7.562], [8.616, 6.4, 9.17], [9.238, 7.002, 5.319], [0.767, 1.864, 11.053], [9.419, 8.809, 10.836], [10.998, 7.237, 2.245], [5.951, 2.18, 2.783], [8.975, 3.515, 7.034], [5.184, 5.224, 9.49], [8.701, 4.132, 3.73], [9.434, 10.188, 4.618], [0.058, 4.847, 0.042], [6.56, 7.653, 7.017], [0.049, 10.839, 1.68]]}}, "structure_relaxed_by_dft": {"cubic_cell_side_angstrom": 11.117, "positions_angstrom": {"O": [[9.934, 7.628, 9.016], [7.313, 7.538, 5.115], [9.059, 2.537, 5.075], [9.157, 5.302, 10.635], [0.576, 9.029, 2.353], [9.319, 4.705, 8.174], [5.62, 3.679, 6.385], [10.408, 3.124, 10.502], [10.685, 2.47, 6.984], [6.041, 7.179, 2.095], [11.074, 9.786, 0.046], [10.146, 3.165, 3.034], [2.898, 5.378, 5.197], [4.285, 5.717, 3.132], [11.104, 5.325, 1.878], [8.409, 10.084, 10.587], [0.684, 3.731, 4.951], [5.454, 5.339, 0.171], [3.905, 3.184, 4.381], [9.141, 8.23, 1.495], [5.678, 0.938, 6.052], [5.078, 6.28, 6.324], [1.729, 0.502, 0.877], [3.226, 7.916, 4.496], [3.668, 10.038, 8.753], [10.884, 6.749, 6.15], [3.585, 10.73, 5.392], [10.357, 1.016, 0.663], [7.409, 10.488, 4.616], [3.77, 2.02, 7.253], [8.735, 4.864, 5.534], [11.02, 7.132, 0.366], [9.344, 6.003, 3.516], [5.628, 3.38, 9.148], [7.356, 2.513, 3.359], [4.839, 0.881, 3.636], [3.164, 7.85, 1.501], [10.843, 10.201, 8.153], [6.652, 0.917, 1.096], [1.365, 8.713, 6.343], [0.941, 6.727, 3.718], [0.63, 1.071, 3.211], [6.44, 8.636, 8.38], [4.079, 7.013, 9.488], [0.921, 5.414, 9.703], [1.46, 1.672, 9.288], [2.025, 6.235, 7.226], [3.305, 4.67, 9.003], [6.418, 4.902, 4.023], [9.803, 8.293, 3.985], [10.404, 0.217, 5.378], [1.816, 1.578, 5.559], [5.463, 9.002, 6.142], [7.868, 7.491, 10.43], [5.116, 3.472, 1.841], [7.742, 2.307, 7.7], [1.394, 8.173, 8.997], [6.018, 0.642, 8.902], [9.441, 8.89, 6.27], [1.455, 3.582, 0.61], [8.3, 6.867, 7.201], [6.529, 5.948, 8.54], [5.184, 9.391, 3.26], [9.527, 10.664, 2.838], [7.799, 4.629, 1.913], [5.165, 9.681, 11.025]], "Sr": [[1.676, 3.582, 7.436], [1.871, 11.041, 7.466], [8.349, 1.385, 10.404], [7.024, 9.481, 1.494], [2.494, 9.458, 10.962], [1.969, 4.382, 2.971]], "Ta": [[3.681, 1.534, 5.369], [2.295, 6.53, 8.991], [4.798, 4.812, 5.076], [5.465, 10.359, 4.91], [11.008, 2.098, 4.681], [1.794, 7.007, 5.364], [4.258, 7.704, 2.888], [5.406, 9.974, 9.256], [5.777, 2.165, 7.666], [6.048, 5.264, 2.036], [10.949, 8.542, 7.531], [8.44, 6.285, 9.153], [9.157, 6.89, 5.291], [0.834, 1.957, 10.98], [9.608, 8.671, 10.781], [10.695, 7.281, 2.315], [5.917, 1.904, 2.437], [9.09, 3.374, 6.899], [5.033, 5.203, 9.513], [8.652, 4.027, 3.649], [9.265, 10.096, 4.644], [10.94, 4.897, 0.038], [6.446, 7.456, 6.846], [0.117, 10.865, 1.848]]}}, "run_times": ["melt and quench on the learned potential PET-MAD-S 1.6 (with VASP's single points, to correct its pressure), 6 runs (96 atoms): 5,537 to 16,046 s each on 4 vCPUs (AMD EPYC).", "r²SCAN+rVV10 relaxation in VASP, 6 runs (96 atoms): 349 to 3,327 s each on 16 vCPUs (AMD EPYC, Intel Xeon).", "r²SCAN response to a field in VASP, 4 runs (96 atoms): 2,451 to 2,763 s each on 16 vCPUs (AMD EPYC).", "r²SCAN+rVV10 force constants in VASP, 4 runs (96 atoms): 574 to 793 s each on 16 vCPUs (AMD EPYC).", "r²SCAN+rVV10 elastic constants in VASP, 5 runs (96 atoms): 761 to 1,449 s each on 16 vCPUs (AMD EPYC, Intel Xeon).", "HSE06 levels in VASP, 4 runs (96 atoms): 266 to 360 s each on 16 vCPUs (AMD EPYC, Intel Xeon).", "r²SCAN optical spectrum in VASP, 4 runs (96 atoms): 603 to 1,015 s each on 16 vCPUs (AMD EPYC, Intel Xeon).", "r²SCAN response to a field in VASP (again, by damped steps, as the Born charges had missed their sum rule) (96 atoms): 5,346 s on 16 vCPUs (AMD EPYC).", "r²SCAN+rVV10 elastic constants in VASP, with no result: 1,889 s on 16 vCPUs (AMD EPYC)."]}